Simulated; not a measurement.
{"formula": "KSbP2Se6", "space_group": "P2_1", "property": "electronic permittivity and Born charges", "method": {"name": "HSE06 perturbation theory, with the ions held, on the structure from r²SCAN+rVV10", "program": "dft", "known_error": "In our tests of HSE06 on 19 crystals without moments, the electronic permittivity was typically 2% from the measured one, and at worst 35% too low."}, "notes": ["The indices and the reflectance, at normal incidence, hold well below the gap and above the vibrations, and the polarisability is by Clausius and Mossotti's relation. A single permittivity is a mean over directions, and the single index and the reflectance follow from the mean electronic permittivity. The principal indices are listed lowest first, and the birefringence is their spread.", "Tensors have x along a and y in the plane of a and b, and a Born tensor is that of the atom at its site's listed position, with a row for each direction of the field. An element's sites are numbered in the structure's order.", "The structure's stability wasn't tested in HSE06.", "The values leave out spin–orbit coupling.", "The remaining notes are on the crystal's structure and ground state.", "The gap in r²SCAN+rVV10 is typically 20 to 30% too narrow, by our tests."], "structure": {"cell": {"a": 6.887, "b": 7.966, "c": 10.01, "beta": 91.14}, "sites": [["K", "2a", 0.1908, 0, 0.0034], ["Sb", "2a", 0.3165, 0.7153, 0.4862], ["P", "2a", 0.1917, 0.2957, 0.323], ["P", "2a", 0.2985, 0.5069, 0.1932], ["Se", "2a", 0.0795, 0.7034, 0.7617], ["Se", "2a", 0.0854, 0.7039, 0.2268], ["Se", "2a", 0.1547, 0.4146, 0.5245], ["Se", "2a", 0.3346, 0.4134, -0.0036], ["Se", "2a", 0.417, 0.0978, 0.3225], ["Se", "2a", 0.4352, 0.0854, 0.6929]], "relaxed_in": "r²SCAN+rVV10", "starting_structure": "a measured one from the Crystallography Open Database"}, "values": {"electronic_permittivity": 6.44, "refractive_index": 2.54, "principal_refractive_indices": [2.484, 2.538, 2.588], "birefringence": 0.104, "reflectance_below_the_gap": 0.189, "electronic_polarisability_Å3_per_formula_unit": 42.2, "electronic_permittivity_tensor": [[6.55, 0, 0.24], [0, 6.44, 0], [0.24, 0, 6.32]], "born_charges_e": [{"site": "K", "mean": 1.43, "tensor": [[1.3, -0.07, 0.16], [0.11, 1.17, 0.02], [0.03, 0.26, 1.82]]}, {"site": "Sb", "mean": 3.68, "tensor": [[3.8, 0, 0.45], [0.03, 3.55, 0.91], [0.37, 0.29, 3.7]]}, {"site": "P1", "mean": 1.64, "tensor": [[2.79, -0.53, 1.08], [-0.31, 2.09, 1.23], [0.33, -0.66, 0.03]]}, {"site": "P2", "mean": 1.72, "tensor": [[0.5, -0.02, 0.14], [-0.16, 1.44, 0.18], [-0.25, 1.05, 3.22]]}, {"site": "Se1", "mean": -1.56, "tensor": [[-2.33, 0.24, 0.21], [0.7, -1.25, -0.34], [0.3, -0.45, -1.08]]}, {"site": "Se2", "mean": -1.53, "tensor": [[-1.31, 0.22, -0.9], [0.47, -1.52, -0.03], [-0.44, -0.2, -1.74]]}, {"site": "Se3", "mean": -1.13, "tensor": [[-0.92, -0.8, -0.56], [-0.58, -1.83, -0.11], [-0.12, 0.19, -0.65]]}, {"site": "Se4", "mean": -1.34, "tensor": [[-0.65, -0.03, 0.02], [0.01, -0.85, -0.29], [0.3, -0.58, -2.53]]}, {"site": "Se5", "mean": -1.61, "tensor": [[-1.97, 0.27, -0.92], [0.72, -1.72, 0.07], [-0.8, -0.04, -1.14]]}, {"site": "Se6", "mean": -1.3, "tensor": [[-1.21, -0.36, 0.33], [-0.17, -1.08, 0.28], [0.27, 0.35, -1.6]]}]}, "ground_state": {"method": "r²SCAN+rVV10", "program": "dft", "energy_above_hull_meV_per_atom": 0, "magnetic_order": "none"}, "run_times": {"this_property": ["HSE06 single point (20 atoms, 12 k-points): 42 s on 16 vCPUs (Intel Xeon).", "HSE06 DFPT permittivity and Born charges with their ground state (20 atoms, 12 k-points, further k-points of its own for the field's response): 11 min on 32 vCPUs (Intel Xeon).", "Together these used 5.8 vCPU-hours."]}}